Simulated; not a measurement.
{"formula": "YPdPtSn", "space_group": "F-43m", "property": "optical response and colour of a metal", "method": {"name": "r²SCAN", "program": "dft", "known_error": "In our tests on 21 metals, its reflectance near 633 nm missed the measured one by 4 percentage points in the median, but by 19 to 28 in copper, TiN and AuAl₂, and in an earlier test by 38 in VN."}, "notes": ["The spectrum is that of independent particles, without local fields or spin–orbit coupling. The free electrons' damping isn't calculated, but taken as 0.1 eV. The transitions between bands are smeared by 0.1 eV, and their lifetimes, which would smooth peaks and dips, are left out.", "A reflectance is a flat surface's at normal incidence, and the colour is that of its mirror reflection in daylight. They and ε are means over polarisations. The film is free-standing and has that mean ε, and the sunlight is AM1.5G. The sphere is far smaller than the wavelength, and a value for a range is a mean over photon energy. The dip is the lowest clear local minimum from 390 to 750 nm, and its place is only rough.", "The lowest plasmon is taken as the first energy at which ε₁ rises through zero with an ε₂ under 2, or under 5 if that zero is sharp. The strongest peak of energy loss can lie far higher. Over 8 eV ε₁ often grazes zero, so the plasmon can be many eV wide, and another zero could have counted. Its energy hasn't been tested against measurement."], "structure": {"cell": {"a": 6.76}, "sites": [["Y", "4a", 0, 0, 0], ["Pd", "4c", 0.25, 0.25, 0.25], ["Pt", "4d", 0.75, 0.75, 0.75], ["Sn", "4b", 0.5, 0.5, 0.5]], "relaxed_in": "r²SCAN", "starting_structure": "a calculated one from the Alexandria database"}, "values": {"unscreened_plasma_energy_of_free_electrons_eV": 5.15, "lowest_plasmon_eV": 13.35, "interband_onset_eV": null, "reflectance_percent": {"450 nm": 22, "550 nm": 59, "633 nm": 70, "650 nm": 71}, "permittivity_at_633_nm": {"ε1": -11, "ε2": 10}, "dip_in_reflectance": {"wavelength_nm": 450, "reflectance_percent": 21}, "interband_ε2": {"0.5 eV": 71, "0.75 eV": 26, "1 eV": 18, "1.25 eV": 35, "1.5 eV": 28, "2 eV": 9.2, "3 eV": 6.4, "5 eV": 11}, "plasmonic_quality_−ε1/ε2_at_633_nm": 1.1, "colour_CIELAB": {"L*": 81, "a*": 0, "b*": 39, "C*": 39}, "sunlight_absorbed_by_an_opaque_piece_percent": 39, "daylight_through_a_10_nm_film_percent": 49, "absorption_of_a_small_sphere_in_water_um2_per_um3": {"400 to 700 nm": 26, "700 to 1350 nm": 4.8}, "mean_interband_ε2_from_800_to_2500_nm": 32}, "ground_state": {"method": "r²SCAN", "program": "dft", "energy_above_hull_meV_per_atom": 73, "magnetic_order": "none"}, "notes_on_the_results": {"notes": ["The mean ε₁ first rises through zero at 1.12 eV, but with an ε₂ of 27 that is too damped to count as a plasmon. The lowest zero that is sharp, or has little loss, is the plasmon at 13.35 eV.", "Up to 8 eV, the mean ε₂ of the transitions between bands has local peaks of 34 at 1.3 eV and 12 at 4.9 eV. It is already over 1 at 0.3 eV, the lowest energy that is looked at, so no onset is given. A clear window, in which it stays under 1 just above the plasmon, is looked for only where the plasmon lies under 5 eV.", "Between 0.5 and 5 eV, a small sphere of it in water absorbs with its most prominent peak at 2.43 eV, where its cross-section for each volume is 49 μm² per μm³ and ε is −2.5 + 5.1i. The sphere's plasmon needs ε₁ near −3.5 and a small ε₂."]}, "run_times": {"this_property": ["r²SCAN single point with independent-particle optics (4 atoms, 9×9×9 k-mesh, 71 bands, k·p interpolation between the k-points): 27 s on 4 vCPUs (AMD EPYC)."]}}